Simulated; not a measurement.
{"formula": "Y2MnTe4", "space_group": "Fd-3m", "property": "magnetocrystalline anisotropy and orbital moments", "method": {"name": "r²SCAN with spin–orbit coupling, in the projected form, by second variation", "program": "dft", "known_error": "On insulators with first-row d³ or high-spin d⁵ ions in our tests, it missed the measured anisotropy by up to 0.35 meV per magnetic atom. On eight of those in the DFT code, second variation missed by up to 0.13 meV, which was half of that crystal's measured value, and gave the wrong sign for one with a tiny anisotropy. r²SCAN has no unique form for spins that can tilt. On 60 random magnets with small cells, in the DFT code but with older PAW data and coarser k-meshes, the spin–orbit part in its multicollinear form, which we trust less, differed from the projected form's by a median of 21%, and had the other sign for 6. In the projected form, second variation came within 10% of self-consistent runs for 56 of the 58 of those that had both."}, "notes": ["In the calculated order, spins are opposed in half of the Mn–Mn pairs at 5.37 Å. The real crystal's pattern can be another.", "The anisotropy is for 0 K, and includes the dipolar energy. We haven't tested the orbital moments against measurements.", "The remaining notes are on the crystal's structure and ground state.", "Without a U, the gap in r²SCAN+rVV10 of a compound with moments on an open d shell can be several times too narrow.", "With spin–orbit coupling a gap in r²SCAN+rVV10 is usually too narrow, so it needn't be nearer the real one than the gap without.", "r²SCAN+rVV10 can choose the wrong magnetic order, or give one to a crystal that really has none."], "caution": "The crystal's structure or ground state is in some doubt; see the notes after the results.", "structure": {"origin_choice": 2, "cell": {"a": 12.391}, "sites": [["Y", "16c", 0, 0, 0], ["Mn", "8b", 0.375, 0.375, 0.375], ["Te", "32e", 0.2476, 0.2476, 0.2476]], "relaxed_in": "r²SCAN+rVV10", "starting_structure": "a calculated one from the Alexandria database"}, "values": {"anisotropy_constant_MJ_per_m3": 0.0042, "anisotropy_energy_meV_per_magnetic_atom": 0.0062, "easy_axis": "[1 −1 0]", "hard_axis": "c", "direction_is_clear_of_the_known_error": false, "orbital_moments_μB": {"spins along [1 −1 0]": {"Mn": 0.022}, "spins along [110]": {"Mn": 0.022}}}, "ground_state": {"method": "r²SCAN+rVV10", "program": "dft", "energy_above_hull_meV_per_atom": 28, "magnetic_order": "antiferromagnetic"}, "notes_on_the_results": {"notes": ["Spin–orbit coupling is added to the collinear state by second variation. In r²SCAN the spin moments within atomic spheres are Mn ±4.41 μB. Without spin–orbit coupling, and on a rough k-mesh, the gap is about 0.9 eV.", "The easiest direction comes out as [1 −1 0]. Spins along [110] cost 0.0062 meV per magnetic atom more, and along c, the hardest, 0.0381. The barrier between the first two is K = 0.0042 MJ/m³, to within about 0.0029 from the k-points and their smearing. K is too near its error, so which direction is easier isn't settled. The order has less symmetry than the crystal, and this is for the domain whose spins are reversed by the shortest step along [011] and kept by that along [110].", "In meV per magnetic atom, the energy along [110] less that along [1 −1 0] is made of +0.0330 from spin–orbit coupling in second variation and −0.0268 from the dipolar fields between the atoms (without a sample's shape). Half the change in each element's spin–orbit energy is Y +0.0034, Mn +0.0011, Te +0.0278. That splits what two elements cause together equally between them, and would add up to the first part if second order were exact.", "Orbital moments are means over a site's atoms, projected on orthogonalised (Löwdin) atomic orbitals, in second variation, and positive where parallel to the atom's spin.", "The dipolar part is summed over the spin density of the run without spin–orbit coupling. It leaves out each atom's field on itself, taking an atom to be all the points that lie nearest to it.", "In its projected form, r²SCAN sees the spin density only along the direction that is being tested, so a tilt of the spins away from that direction has no exchange field.", "The finest k-mesh has 216 points, with a smearing of 0.05 eV. The directions are compared by their free energies at that smearing. The PAW data and the cutoff, of 528 eV, are the defaults of the DFT code.", "The remaining notes are on the crystal's structure and ground state.", "The ground state's band edges weren't searched for again with spin–orbit coupling, so its gap with that may be too wide."]}, "run_times": {"this_property": ["r²SCAN single point (28 atoms, 3×3×3 k-mesh, spin-polarised): 38 s on 16 vCPUs (Intel Xeon).", "NumPy and SciPy, dipolar sum over the spin density: 25 s on 16 vCPUs (Intel Xeon).", "r²SCAN single point with force-theorem magnetic anisotropy, continued from the converged state (28 atoms, 3×3×3 k-mesh, 6×6×6 k-mesh for the non-self-consistent bands, spin-polarised): 4.9 min on 16 vCPUs (Intel Xeon).", "Together these used 95 vCPU-minutes."]}}